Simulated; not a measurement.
{"series": "ZrO2 with n Si on cation sites and 1 uncompensated anion vacancy, in a cell of 32 formula units, stress-free", "what_changes": "the number n", "about": "These values are gathered from the members' own records, and the series may have further members that aren't given here. A pair of members is compared in the methods that have both. The methods disagree on it if two put it in opposite orders, each by more than any stated margin, and it's otherwise too close to tell if one is within that margin. Signs are counted likewise. A percentage is null where the mean size is within the margin. Agreement between methods doesn't show that they're right.", "quantities": [{"quantity": "the monoclinic (P2₁/c) phase's energy over the polar phase's, in meV per formula unit", "methods_and_checks": ["DFT, from structures that the learned potential PET-MAD proposed. Each semilocal functional has its own relaxations, and any other method is a single point on those of r²SCAN+rVV10. The nearest checks against measurements follow, for r²SCAN+rVV10. The tetragonal phase's energy over the monoclinic's at 0 K, against the heats of that change in hot HfO2 and ZrO2: 28% too high on 2 values (mark 30%); the change is 98% off. This missed our marks. Whether the dopants with which one lab found a high remanent polarisation (Y, La, Sr, Ba, Nd, Sm and Er) favour polar over monoclinic HfO2, at 6.25%, more than those with a low one (Al, Ga, In, Mg, Co and Ni): 42 of 42 pairs go the right way. This met our marks. The order within either group wasn't tested. Which way HfO2's phases move with more Y, Sr, Ba, Mg or Ce, against experiment: 5 of 6 go the right way. This met our marks. The wrong one is Mg's."], "members": [{"member": "n = 0 (Zr32O63)", "r²SCAN+rVV10": -28.4, "r²SCAN": -44.3, "PBEsol": -46.5, "LDA": -33.3, "HSE06": -55.9}, {"member": "n = 1 (Zr31SiO63)", "r²SCAN+rVV10": -14.3, "r²SCAN": -32.3, "PBEsol": -32.6, "LDA": -17.7, "HSE06": -47.4}, {"member": "n = 2 (Zr30Si2O63)", "r²SCAN+rVV10": -25.4, "r²SCAN": -42.2, "PBEsol": -42.4, "LDA": -33.4, "HSE06": -57.3}], "agreement": {"margin": 2.0, "all methods": {"on_each_member's_sign": {"agree": 3, "disagree": 0}, "on_each_pair's_order": {"agree": 2, "disagree": 0, "too_close_to_tell": 1}}, "r²SCAN against r²SCAN+rVV10": {"on_each_member's_sign": {"agree": 3, "disagree": 0}, "on_each_pair's_order": {"agree": 3, "disagree": 0}, "mean_difference": -16.9, "mean_absolute_difference_as_percent_of_the_mean_size": 74.4, "mean_absolute_difference_in_changes_between_members_as_percent_of_their_mean_size": 14.9}, "PBEsol against r²SCAN+rVV10": {"on_each_member's_sign": {"agree": 3, "disagree": 0}, "on_each_pair's_order": {"agree": 3, "disagree": 0}, "mean_difference": -17.8, "mean_absolute_difference_as_percent_of_the_mean_size": 78.4, "mean_absolute_difference_in_changes_between_members_as_percent_of_their_mean_size": 9.2}, "LDA against r²SCAN+rVV10": {"on_each_member's_sign": {"agree": 3, "disagree": 0}, "on_each_pair's_order": {"agree": 2, "disagree": 0, "too_close_to_tell": 1}, "mean_difference": -5.43, "mean_absolute_difference_as_percent_of_the_mean_size": 23.9, "mean_absolute_difference_in_changes_between_members_as_percent_of_their_mean_size": 32.6}, "HSE06 against r²SCAN+rVV10": {"on_each_member's_sign": {"agree": 3, "disagree": 0}, "on_each_pair's_order": {"agree": 2, "disagree": 0, "too_close_to_tell": 1}, "mean_difference": -30.8, "mean_absolute_difference_as_percent_of_the_mean_size": 135.8, "mean_absolute_difference_in_changes_between_members_as_percent_of_their_mean_size": 39.7}}}, {"quantity": "the tetragonal (P4₂/nmc) phase's energy over the polar phase's, in meV per formula unit", "methods_and_checks": ["DFT, from structures that the learned potential PET-MAD proposed. Each semilocal functional has its own relaxations, and any other method is a single point on those of r²SCAN+rVV10. The nearest checks against measurements follow, for r²SCAN+rVV10. The tetragonal phase's energy over the monoclinic's at 0 K, against the heats of that change in hot HfO2 and ZrO2: 28% too high on 2 values (mark 30%); the change is 98% off. This missed our marks. Whether the dopants with which one lab found a high remanent polarisation (Y, La, Sr, Ba, Nd, Sm and Er) favour polar over monoclinic HfO2, at 6.25%, more than those with a low one (Al, Ga, In, Mg, Co and Ni): 42 of 42 pairs go the right way. This met our marks. The order within either group wasn't tested. Which way HfO2's phases move with more Y, Sr, Ba, Mg or Ce, against experiment: 5 of 6 go the right way. This met our marks. The wrong one is Mg's."], "members": [{"member": "n = 0 (Zr32O63)", "r²SCAN+rVV10": 24.0, "r²SCAN": 27.7, "PBEsol": 24.2, "LDA": 8.1, "HSE06": 28.6}, {"member": "n = 1 (Zr31SiO63)", "r²SCAN+rVV10": -7.5, "r²SCAN": -3.9, "PBEsol": -2.4, "LDA": -18.6, "HSE06": -3.0}, {"member": "n = 2 (Zr30Si2O63)", "r²SCAN+rVV10": -37.6, "r²SCAN": -32.2, "PBEsol": -29.5, "LDA": -46.8, "HSE06": -29.1}], "agreement": {"margin": 2.0, "all methods": {"on_each_member's_sign": {"agree": 3, "disagree": 0}, "on_each_pair's_order": {"agree": 3, "disagree": 0}}, "r²SCAN against r²SCAN+rVV10": {"on_each_member's_sign": {"agree": 3, "disagree": 0}, "on_each_pair's_order": {"agree": 3, "disagree": 0}, "mean_difference": 4.23, "mean_absolute_difference_as_percent_of_the_mean_size": 18.4, "mean_absolute_difference_in_changes_between_members_as_percent_of_their_mean_size": 2.9}, "PBEsol against r²SCAN+rVV10": {"on_each_member's_sign": {"agree": 3, "disagree": 0}, "on_each_pair's_order": {"agree": 3, "disagree": 0}, "mean_difference": 4.47, "mean_absolute_difference_as_percent_of_the_mean_size": 19.4, "mean_absolute_difference_in_changes_between_members_as_percent_of_their_mean_size": 12.8}, "LDA against r²SCAN+rVV10": {"on_each_member's_sign": {"agree": 3, "disagree": 0}, "on_each_pair's_order": {"agree": 3, "disagree": 0}, "mean_difference": -12.1, "mean_absolute_difference_as_percent_of_the_mean_size": 52.4, "mean_absolute_difference_in_changes_between_members_as_percent_of_their_mean_size": 10.9}, "HSE06 against r²SCAN+rVV10": {"on_each_member's_sign": {"agree": 3, "disagree": 0}, "on_each_pair's_order": {"agree": 3, "disagree": 0}, "mean_difference": 5.87, "mean_absolute_difference_as_percent_of_the_mean_size": 25.5, "mean_absolute_difference_in_changes_between_members_as_percent_of_their_mean_size": 6.5}}}, {"quantity": "the polar phase's gap, in eV", "methods_and_checks": ["DFT, from structures that the learned potential PET-MAD proposed. Each semilocal functional has its own relaxations, and any other method is a single point on those of r²SCAN+rVV10. The gap counts a defect's level. The nearest checks against measurements follow. The HSE06 gap, against a film of Hf0.5Zr0.5O2: 6% too high on 1 value (mark 10%). This met our marks."], "members": [{"member": "n = 0 (Zr32O63)", "r²SCAN+rVV10": 1.69, "r²SCAN": 1.67, "PBEsol": 1.35, "LDA": 1.33, "HSE06": 2.32}, {"member": "n = 1 (Zr31SiO63)", "r²SCAN+rVV10": 1.32, "r²SCAN": 1.34, "PBEsol": 0.97, "LDA": 0.91, "HSE06": 1.95}, {"member": "n = 2 (Zr30Si2O63)", "r²SCAN+rVV10": 1.42, "r²SCAN": 1.45, "PBEsol": 1.04, "LDA": 0.95, "HSE06": 2.09}], "agreement": {"margin": 0.03, "all methods": {"on_each_member's_sign": {"agree": 3, "disagree": 0}, "on_each_pair's_order": {"agree": 3, "disagree": 0}}, "r²SCAN against r²SCAN+rVV10": {"on_each_member's_sign": {"agree": 3, "disagree": 0}, "on_each_pair's_order": {"agree": 3, "disagree": 0}, "mean_difference": 0.01, "mean_absolute_difference_as_percent_of_the_mean_size": 1.6, "mean_absolute_difference_in_changes_between_members_as_percent_of_their_mean_size": 13.5}, "PBEsol against r²SCAN+rVV10": {"on_each_member's_sign": {"agree": 3, "disagree": 0}, "on_each_pair's_order": {"agree": 3, "disagree": 0}, "mean_difference": -0.357, "mean_absolute_difference_as_percent_of_the_mean_size": 24.2, "mean_absolute_difference_in_changes_between_members_as_percent_of_their_mean_size": 10.8}, "LDA against r²SCAN+rVV10": {"on_each_member's_sign": {"agree": 3, "disagree": 0}, "on_each_pair's_order": {"agree": 3, "disagree": 0}, "mean_difference": -0.413, "mean_absolute_difference_as_percent_of_the_mean_size": 28.0, "mean_absolute_difference_in_changes_between_members_as_percent_of_their_mean_size": 29.7}, "HSE06 against r²SCAN+rVV10": {"on_each_member's_sign": {"agree": 3, "disagree": 0}, "on_each_pair's_order": {"agree": 3, "disagree": 0}, "mean_difference": 0.643, "mean_absolute_difference_as_percent_of_the_mean_size": 43.6, "mean_absolute_difference_in_changes_between_members_as_percent_of_their_mean_size": 10.8}}}, {"quantity": "the barrier to uniform reversal by the tetragonal structure, in meV per formula unit", "methods_and_checks": ["DFT, from structures that the learned potential PET-MAD proposed. Each semilocal functional has its own relaxations, and any other method is a single point on those of r²SCAN+rVV10. A barrier is its top over the starting state, so it leaves out the larger climb from any lower structure on the way. Barriers have no measured values. The nearest checks against measurements follow, for r²SCAN+rVV10. The steepest slope of a uniform reversal's energy against its polarisation, on the route where it's least, against the coercive fields along c of (111) HfO2 films with Ce, Y or Zr: 7.7 times as large on 5 values (mark 50%). This missed our marks. Films switch by nuclei and moving walls."], "members": [{"member": "n = 0 (Zr32O63)", "r²SCAN+rVV10": 41.3, "r²SCAN": 39.8, "PBEsol": 41.3, "LDA": 38.9, "HSE06": 39.5}, {"member": "n = 1 (Zr31SiO63)", "r²SCAN+rVV10": 22.8, "r²SCAN": 19.6, "PBEsol": 27.8, "LDA": 29.8, "HSE06": 19.2}, {"member": "n = 2 (Zr30Si2O63)", "note": "Its own record lists a doubt. In r²SCAN+rVV10 the band by the tetragonal structure passes through a structure 30 meV per formula unit below both polar states. The barrier that is given counts from the start, and the climb out of that structure is larger.", "r²SCAN+rVV10": 22.3, "r²SCAN": 20.0, "PBEsol": 26.4, "LDA": 27.7, "HSE06": 20.6}], "agreement": {"margin": 2.0, "all methods": {"on_each_member's_sign": {"agree": 3, "disagree": 0}, "on_each_pair's_order": {"agree": 2, "disagree": 0, "too_close_to_tell": 1}}, "r²SCAN against r²SCAN+rVV10": {"on_each_member's_sign": {"agree": 3, "disagree": 0}, "on_each_pair's_order": {"agree": 2, "disagree": 0, "too_close_to_tell": 1}, "mean_difference": -2.33, "mean_absolute_difference_as_percent_of_the_mean_size": 8.1, "mean_absolute_difference_in_changes_between_members_as_percent_of_their_mean_size": 8.9}, "PBEsol against r²SCAN+rVV10": {"on_each_member's_sign": {"agree": 3, "disagree": 0}, "on_each_pair's_order": {"agree": 2, "disagree": 0, "too_close_to_tell": 1}, "mean_difference": 3.03, "mean_absolute_difference_as_percent_of_the_mean_size": 10.5, "mean_absolute_difference_in_changes_between_members_as_percent_of_their_mean_size": 26.3}, "LDA against r²SCAN+rVV10": {"on_each_member's_sign": {"agree": 3, "disagree": 0}, "on_each_pair's_order": {"agree": 2, "disagree": 0, "too_close_to_tell": 1}, "mean_difference": 3.33, "mean_absolute_difference_as_percent_of_the_mean_size": 17.1, "mean_absolute_difference_in_changes_between_members_as_percent_of_their_mean_size": 49.5}, "HSE06 against r²SCAN+rVV10": {"on_each_member's_sign": {"agree": 3, "disagree": 0}, "on_each_pair's_order": {"agree": 2, "disagree": 0, "too_close_to_tell": 1}, "mean_difference": -2.37, "mean_absolute_difference_as_percent_of_the_mean_size": 8.2, "mean_absolute_difference_in_changes_between_members_as_percent_of_their_mean_size": 10.0}}}, {"quantity": "the barrier to uniform reversal across the cation planes, in meV per formula unit", "methods_and_checks": ["DFT, from structures that the learned potential PET-MAD proposed. Each semilocal functional has its own relaxations, and any other method is a single point on those of r²SCAN+rVV10. A barrier is its top over the starting state, so it leaves out the larger climb from any lower structure on the way. Barriers have no measured values. The nearest checks against measurements follow, for r²SCAN+rVV10. The steepest slope of a uniform reversal's energy against its polarisation, on the route where it's least, against the coercive fields along c of (111) HfO2 films with Ce, Y or Zr: 7.7 times as large on 5 values (mark 50%). This missed our marks. Films switch by nuclei and moving walls."], "members": [{"member": "n = 0 (Zr32O63)", "r²SCAN+rVV10": 119.6, "r²SCAN": 134.3, "PBEsol": 124.1, "LDA": 116.8, "HSE06": 155.8}, {"member": "n = 1 (Zr31SiO63)", "r²SCAN+rVV10": 141.2, "r²SCAN": 152.1, "PBEsol": 137.4, "LDA": 131.3, "HSE06": 172.1}, {"member": "n = 2 (Zr30Si2O63)", "r²SCAN+rVV10": 155.5, "r²SCAN": 167.0, "PBEsol": 149.2, "LDA": 143.1, "HSE06": 184.2}], "agreement": {"margin": 2.0, "all methods": {"on_each_member's_sign": {"agree": 3, "disagree": 0}, "on_each_pair's_order": {"agree": 3, "disagree": 0}}, "r²SCAN against r²SCAN+rVV10": {"on_each_member's_sign": {"agree": 3, "disagree": 0}, "on_each_pair's_order": {"agree": 3, "disagree": 0}, "mean_difference": 12.4, "mean_absolute_difference_as_percent_of_the_mean_size": 8.9, "mean_absolute_difference_in_changes_between_members_as_percent_of_their_mean_size": 10.6}, "PBEsol against r²SCAN+rVV10": {"on_each_member's_sign": {"agree": 3, "disagree": 0}, "on_each_pair's_order": {"agree": 3, "disagree": 0}, "mean_difference": -1.87, "mean_absolute_difference_as_percent_of_the_mean_size": 3.5, "mean_absolute_difference_in_changes_between_members_as_percent_of_their_mean_size": 30.1}, "LDA against r²SCAN+rVV10": {"on_each_member's_sign": {"agree": 3, "disagree": 0}, "on_each_pair's_order": {"agree": 3, "disagree": 0}, "mean_difference": -8.37, "mean_absolute_difference_as_percent_of_the_mean_size": 6.0, "mean_absolute_difference_in_changes_between_members_as_percent_of_their_mean_size": 26.7}, "HSE06 against r²SCAN+rVV10": {"on_each_member's_sign": {"agree": 3, "disagree": 0}, "on_each_pair's_order": {"agree": 3, "disagree": 0}, "mean_difference": 31.9, "mean_absolute_difference_as_percent_of_the_mean_size": 23.0, "mean_absolute_difference_in_changes_between_members_as_percent_of_their_mean_size": 20.9}}}, {"quantity": "the polarisation that reverses by the tetragonal structure, in μC/cm²", "methods_and_checks": ["DFT, from structures that the learned potential PET-MAD proposed. Each semilocal functional has its own relaxations, and any other method is a single point on those of r²SCAN+rVV10. The nearest checks against measurements follow, for r²SCAN+rVV10. The polarisation by the tetragonal route, against spontaneous ones inferred from Y-doped HfO2 films: 12% off on 3 values (mark 20%). This met our marks. That polarisation, against √3 times the remanent one of (111) HfO2 films with Ce, Y or Zr: 2.1 times as large on 5 values (mark 20%); the changes are 46% off; 2 of 2 go the right way. This missed our marks. A remanent value counts only the part of a film that is polar and switches."], "members": [{"member": "n = 0 (Zr32O63)", "r²SCAN+rVV10": 54.7, "r²SCAN": 52.4, "PBEsol": 55.4, "LDA": 57.6}, {"member": "n = 1 (Zr31SiO63)", "r²SCAN+rVV10": 49.6, "r²SCAN": 47.3, "PBEsol": 50.7, "LDA": 53.0}, {"member": "n = 2 (Zr30Si2O63)", "r²SCAN+rVV10": 42.5, "r²SCAN": 40.2, "PBEsol": 45.3, "LDA": 47.7}], "agreement": {"margin": 0.3, "all methods": {"on_each_member's_sign": {"agree": 3, "disagree": 0}, "on_each_pair's_order": {"agree": 3, "disagree": 0}}, "r²SCAN against r²SCAN+rVV10": {"on_each_member's_sign": {"agree": 3, "disagree": 0}, "on_each_pair's_order": {"agree": 3, "disagree": 0}, "mean_difference": -2.3, "mean_absolute_difference_as_percent_of_the_mean_size": 4.7, "mean_absolute_difference_in_changes_between_members_as_percent_of_their_mean_size": 0.0}, "PBEsol against r²SCAN+rVV10": {"on_each_member's_sign": {"agree": 3, "disagree": 0}, "on_each_pair's_order": {"agree": 3, "disagree": 0}, "mean_difference": 1.53, "mean_absolute_difference_as_percent_of_the_mean_size": 3.1, "mean_absolute_difference_in_changes_between_members_as_percent_of_their_mean_size": 17.2}, "LDA against r²SCAN+rVV10": {"on_each_member's_sign": {"agree": 3, "disagree": 0}, "on_each_pair's_order": {"agree": 3, "disagree": 0}, "mean_difference": 3.83, "mean_absolute_difference_as_percent_of_the_mean_size": 7.8, "mean_absolute_difference_in_changes_between_members_as_percent_of_their_mean_size": 18.9}}}, {"quantity": "the polarisation that reverses across the cation planes, in μC/cm²", "methods_and_checks": ["DFT, from structures that the learned potential PET-MAD proposed. Each semilocal functional has its own relaxations, and any other method is a single point on those of r²SCAN+rVV10. The nearest checks against measurements follow, for r²SCAN+rVV10. The polarisation by the tetragonal route, against spontaneous ones inferred from Y-doped HfO2 films: 12% off on 3 values (mark 20%). This met our marks. That polarisation, against √3 times the remanent one of (111) HfO2 films with Ce, Y or Zr: 2.1 times as large on 5 values (mark 20%); the changes are 46% off; 2 of 2 go the right way. This missed our marks. A remanent value counts only the part of a film that is polar and switches."], "members": [{"member": "n = 0 (Zr32O63)", "r²SCAN+rVV10": 65.4, "r²SCAN": 67.1, "PBEsol": 65.3, "LDA": 64.9}, {"member": "n = 1 (Zr31SiO63)", "r²SCAN+rVV10": 70.5, "r²SCAN": 72.0, "PBEsol": 70.4, "LDA": 69.9}, {"member": "n = 2 (Zr30Si2O63)", "r²SCAN+rVV10": 76.5, "r²SCAN": 78.0, "PBEsol": 75.6, "LDA": 75.4}], "agreement": {"margin": 0.3, "all methods": {"on_each_member's_sign": {"agree": 3, "disagree": 0}, "on_each_pair's_order": {"agree": 3, "disagree": 0}}, "r²SCAN against r²SCAN+rVV10": {"on_each_member's_sign": {"agree": 3, "disagree": 0}, "on_each_pair's_order": {"agree": 3, "disagree": 0}, "mean_difference": 1.57, "mean_absolute_difference_as_percent_of_the_mean_size": 2.2, "mean_absolute_difference_in_changes_between_members_as_percent_of_their_mean_size": 1.8}, "PBEsol against r²SCAN+rVV10": {"on_each_member's_sign": {"agree": 3, "disagree": 0}, "on_each_pair's_order": {"agree": 3, "disagree": 0}, "mean_difference": -0.367, "mean_absolute_difference_as_percent_of_the_mean_size": 0.5, "mean_absolute_difference_in_changes_between_members_as_percent_of_their_mean_size": 7.2}, "LDA against r²SCAN+rVV10": {"on_each_member's_sign": {"agree": 3, "disagree": 0}, "on_each_pair's_order": {"agree": 3, "disagree": 0}, "mean_difference": -0.733, "mean_absolute_difference_as_percent_of_the_mean_size": 1.0, "mean_absolute_difference_in_changes_between_members_as_percent_of_their_mean_size": 5.4}}}]}